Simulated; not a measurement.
{"formula": "Mg2Cd2TeSe3", "space_group": "C2", "property": "point defect", "of": {"defect": "Cd on Mg's site"}, "method": {"name": "HSE06 supercell at one k-point, with the atoms held where r²SCAN+rVV10 left them after a search in PBEsol, and corrected for its size", "program": "VASP 6.6.1, with our DFT code for the band gap and the permittivities, and pydefect 0.10.1 for the correction", "known_error": "This sort of defect wasn't checked systematically, but donors' levels deeper than 0.1 eV were 0.3 eV from measured ones on average, and anion vacancies' 0.5 eV."}, "notes": ["Charges from +2 to −2 were calculated, in a supercell of 48 atoms whose images lie 11.5 Å apart. There, at one mean-value k-point, away from Γ, VASP relaxed 15 defect structures with PBEsol, and then, with r²SCAN+rVV10, the best at each charge that the defect held. A relaxation stops, often at its first step in the second functional, once it is predicted to gain under 4 meV more in the first or 8 meV in the second, and that gain is counted. One that runs out of steps may have up to 50 meV left. The size correction (after Kumagai and Oba) uses a static permittivity of 8.2 to 8.3 by axis.", "An electron that might trap itself beside it wasn't sought. Only the nearest neighbours are listed, so longer bonds may be left out.", "The remaining notes are on the crystal's structure and ground state.", "The gap in r²SCAN+rVV10 is typically 20 to 30% too narrow, by our tests.", "With spin–orbit coupling a gap in r²SCAN+rVV10 is usually too narrow, so it needn't be nearer the real one than the gap without."], "values": {"host_band_gap_eV": 2.38, "stable_charges": [0], "transition_levels": []}, "structure": {"cell": {"a": 13.672, "b": 6.128, "c": 6.129, "beta": 116.44}, "sites": [["Mg", "4c", 0.132, 0, 0.3975], ["Cd", "4c", 0.128, 0.4753, 0.8691], ["Te", "2a", 0, 0.7496, 0], ["Se", "2b", 0, 0.2245, 0.5], ["Se", "4c", 0.25, 0.2359, 0.2595]], "relaxed_in": "r²SCAN+rVV10", "starting_structure": "a calculated one from the Open Quantum Materials Database"}, "ground_state": {"method": "r²SCAN+rVV10", "program": "our DFT code", "energy_above_hull_meV_per_atom": 49, "magnetic_order": "none"}, "notes_on_the_results": {"notes": ["VASP then ran HSE06 on one of the defect's structures and on the perfect cell, with the atoms held. Those are the states that were stable in r²SCAN or might become so, and the hybrid hasn't tested any other charge. The valence-band top is the perfect cell's highest level, moved by r²SCAN's step from its k-point to the true top, and the gap of 2.4 eV is HSE06's by our DFT code. These values leave out spin–orbit coupling, which narrows the ground state's gap by 0.15 eV.", "The defect is neutral at every Fermi level, with no level found in the gap. No positive state was found to be stable in the gap. No negative state was found to be stable in the gap.", "Counting from the valence-band top, the study from r²SCAN+rVV10's energies, in the same gap, has no level in the gap.", "At a charge of 0, it has 3 Se at 2.66 Å and 1 Te at 2.81 Å, where Mg had 3 Se at 2.57 Å and 1 Te at 2.76 Å."]}, "run_times": {"this_property": ["Our DFT code, r²SCAN single point, 2 runs (8 atoms): 8 s (36 k-points) and 30 s (200 k-points) on 4 vCPUs.", "Our DFT code, r²SCAN single point with band energies (8 atoms, 36 k-points, bands at 106 k-points): 9 s on 16 vCPUs (AMD EPYC).", "Our DFT code, r²SCAN single point with band energies, 2 runs (8 atoms): 8 s (75 k-points, bands at 4 k-points) and 13 s (36 k-points, bands at 5 k-points) on 4 vCPUs.", "Our DFT code, HSE06 single point (8 atoms, 48 k-points): 44 s on 16 vCPUs (AMD EPYC).", "Our DFT code, r²SCAN DFPT Γ-point phonons, permittivity and Born charges with their ground state (8 atoms, 72 k-points, 7×7×7 k-mesh for the density and further k-points of its own for the field's response): 2.6 min on 16 vCPUs (AMD EPYC).", "pydefect, finite-size charge corrections, 13 runs: 2 to 3 s each on 4 vCPUs (AMD EPYC), summing to 32 s.", "Its runs, timed or not, include those on the perfect crystal, and the semilocal search for the defect's structures."]}}